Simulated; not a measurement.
{"formula": "C2H3KN8O2", "space_group": "P-1", "property": "lattice thermal conductivity", "of": {"temperature_K": 600}, "method": {"name": "the phonons' Boltzmann equation with three-phonon, four-phonon and isotope scattering, and wave-like tunnelling between branches, on forces from r²SCAN+rVV10", "program": "The DFT code, phono3py 4.13 and FourPhonon 1.3, with our own scripts for the force constants", "known_error": "In our tests near 300 K, some in PBEsol, crystals that were too anharmonic for this method or had imaginary modes came out at 0.3 to 4 times the measured value."}, "notes": ["An element's sites are numbered in the order in which the structure lists them.", "Wavevectors q are in the reciprocal axes of the conventional cell.", "The remaining notes are on the crystal's structure and ground state.", "The gap in r²SCAN+rVV10 is typically 20 to 30% too narrow, by our tests."], "caution": "Some of these results are doubtful; see the notes after them.", "structure": {"cell": {"a": 4.584, "b": 6.789, "c": 11.375, "alpha": 83.32, "beta": 86.68, "gamma": 74.77}, "sites": [["K", "2i", 0.0827, 0.2133, 0.1132], ["C", "2i", 0.411, 0.7886, 0.5309], ["C", "2i", 0.4933, 0.2531, 0.6771], ["O", "2i", 0.2426, 0.3794, 0.8863], ["O", "2i", 0.3624, 0.8191, 0.0261], ["N", "2i", 0.2197, 0.3715, 0.6593], ["N", "2i", 0.2294, 0.8797, 0.616], ["N", "2i", 0.3312, 0.3339, 0.4262], ["N", "2i", 0.3304, 0.8239, 0.4141], ["N", "2i", 0.3581, 0.3183, 0.3092], ["N", "2i", 0.364, 0.8109, 0.2178], ["N", "2i", 0.3823, 0.808, 0.7156], ["N", "2i", 0.4981, 0.2544, 0.8805], ["H", "2i", 0.0889, 0.4284, 0.7281], ["H", "2i", 0.1218, 0.9282, 0.3951], ["H", "2i", 0.1439, 0.4061, 0.5751]], "relaxed_in": "r²SCAN+rVV10", "starting_structure": "a measured one from the Crystallography Open Database"}, "values": {"conductivity_W_per_m_K": null}, "ground_state": {"method": "r²SCAN+rVV10", "program": "dft", "energy_above_hull_meV_per_atom": 365, "magnetic_order": "none"}, "notes_on_the_results": {"notes": ["The conductivity isn't settled, since the calculation gives its phonons a mean width of 24.8% of their frequencies, counting none as over 100%, which is too wide for the method, whose limit is 8%. That width may be the method's error, since the crystal has stiff bonds, with phonons up to 3596 cm⁻¹, and where such bonds swing, as in a molecular ion, this method can overstate four-phonon scattering. Without four-phonon scattering, whose calculated rates are unsure once they are so high, the mean width would be 3.6%. The fitted force constants give no imaginary phonon.", "The solution itself came to 0.99 W/(m K), as a mean over directions. That and the figures below may be far off, and count as no values. In our tests, crystals that were too anharmonic mostly came out at 0.4 to 0.9 times their measured conductivities, but CuI at 4 times. The force constants were fitted to the forces in 142 randomly displaced supercells, with Born charges found by perturbation theory with r²SCAN.", "By direction, the solution came to 0.90 W/(m K) along a, 0.46 along b and 1.39 along c, and its principal values are 0.27, 1.29 and 1.41. The lowest lies 25° from b.", "The heat capacity is 2.76 MJ/(m³ K). In displacements as large as classical thermal motion's, the cubic forces are 16% of the harmonic ones. The strongest bonds set that figure, which says little of a loosely held atom. Over all the modes, most of which carry little heat, the phonons' widths are on average 24.8% of their frequencies, and would be 3.6% without four-phonon scattering. Four-phonon collisions make 48% of the scattering of those that carry the heat.", "Half of the heat is carried by phonons below 39 cm⁻¹, and nine tenths below 100, in a spectrum that reaches 3596 and whose widest gap runs from 1674 to 2888. Half is carried by free paths of over 3.7 nm, in modes that hold 0.31% of the heat capacity. Half is carried by phonons that are faster than 2.6 km/s, and half by those that live longer than 1.6 ps. These medians follow whichever modes still carry the heat, so more scattering can raise them. Those figures are of the mean over directions. In the worst one, half of the heat is carried by modes that hold 0.17% of the heat capacity, and the carriers' velocities have a median component that way of 1.5 km/s, and their lifetimes a median of 1.7 ps. In the best, those are 0.36%, 1.5 km/s and 0.88 ps.", "By frequency, in steps of 20 cm⁻¹ from zero, the shares of the heat are 22, 30, 21, 9, 7, 2, 2, 1, 1 and 0%, with 5% above 200. By branch, counted from the lowest at each wavevector, the first 6 carry 28, 27, 20, 5, 3 and 2%, and the other 90 together 14%.", "These are the 8 modes with the largest shares of the heat on this mesh of 189 wavevectors, each with its number of equivalent wavevectors, its frequency, speed and lifetime, and their joint share: branch 1 at q = (0, 1/7, 0), ×2, 16 cm⁻¹, 2.8 km/s, 10 ps, 6.7%; branch 3 at q = (1/9, 0, 0), ×2, 44 cm⁻¹, 5.4 km/s, 2.0 ps, 6.0%; branch 3 at q = (0, 1/7, 0), ×2, 35 cm⁻¹, 5.7 km/s, 2.1 ps, 5.8%; branch 1 at q = (1/9, 1/7, 0), ×2, 20 cm⁻¹, 3.1 km/s, 4.3 ps, 4.2%; branch 2 at q = (1/9, 0, 0), ×2, 26 cm⁻¹, 3.1 km/s, 4.1 ps, 4.1%; branch 2 at q = (1/9, 1/7, 0), ×2, 20 cm⁻¹, 2.6 km/s, 5.7 ps, 3.8%; branch 2 at q = (0, 1/7, 0), ×2, 18 cm⁻¹, 2.9 km/s, 4.8 ps, 3.6%; branch 3 at q = (1/9, 1/7, 0), ×2, 34 cm⁻¹, 3.3 km/s, 2.7 ps, 2.9%. The modes nearest Γ also stand for the longer waves that the mesh misses, so their shares, and those of the lowest frequencies, depend on the mesh. The four-phonon rates are sampled at random, so the lifetime and share of a mode that is scattered mostly that way can be far off.", "It would be 38% higher without four-phonon scattering, the same with one isotope of each element, and the same by relaxation times. Tunnelling between modes gives 78% of it, or 0.77 W/(m K), which is left out of the shares of the heat above. Our own correction for the longest sound waves, which phono3py's mesh samples poorly, gives 4% of the conductivity. In grains of 100 nm, whose walls scatter every phonon, it is 0.98 W/(m K), or 99% as much. That includes 0.77 W/(m K) of tunnelling, which was calculated again with the walls' scattering added to the modes' widths. Of the heat in those grains, tunnelling aside, half is carried below 40 cm⁻¹ and nine tenths below 106, and the lowest three branches carry 74%. With tunnelling, the conductivity within such a grain is 0.88 W/(m K) along a, 0.44 along b and 1.38 along c. Tunnelling isn't calculated again for the mean values without four-phonon scattering and with one isotope of each element, but is held at 0.77 W/(m K).", "By the fitted force constants, the lowest optical mode at Γ is 63 cm⁻¹, moving the atoms mostly along b, with 41% of its kinetic energy on N, 34% on O (25% on O2) and 16% on K; and the lowest mode of the waves that double the cell, at q = (0, 0, 1/2), is 24 cm⁻¹, with 34% of its kinetic energy on N (12% on N8), 32% on O (19% on O2 and 14% on O1) and 31% on K. Under 40 cm⁻¹ the fit can be off by tens of cm⁻¹, and can hide a weak instability. A mode can be low because its atoms are heavy, so these shares needn't show which atom is held most loosely.", "At 600 K its phonons are strongly damped. Heat then also shifts their frequencies, which is left out, and can change the value by a third or more. The widths and the four-phonon share may be too high, and the conductivity too low, since the crystal has stiff bonds, with phonons up to 3596 cm⁻¹, and where such bonds swing, as in a molecular ion, this method can overstate four-phonon scattering. Hydrogen's zero-point motion is large, and its effect on the force constants is left out. In our test, r²SCAN gave LiH 1.5 times its measured conductivity, and NaH 3 times a pressed pellet's.", "In its harmonic spectrum, by frozen waves, a mode at Γ or on the zone's boundary is too soft, beside the calculation's noise, to be sure of its frequency or that it's real.", "The remaining notes are on the crystal's structure and ground state.", "Its volume ends 5% smaller than in the measured structure from which it began."]}, "run_times": {"this_property": ["Drawing of randomly displaced supercells: 6 s on 4 vCPUs (AMD EPYC).", "r²SCAN+rVV10 single point, 146 runs: from 3 s (96 atoms, 3 k-points) to 41 s (160 atoms, 6 k-points) on 16 vCPUs, summing to 28 min.", "r²SCAN DFPT permittivity and Born charges with their ground state (32 atoms, 48 k-points, further k-points of its own for the field's response): 17 s on 16 vCPUs (AMD EPYC).", "phono3py and FourPhonon, phonon Boltzmann transport with three-phonon scattering and randomly sampled four-phonon processes, after a fit of force constants to given forces (32 atoms, 189 three-phonon q-points): 31 min on 32 vCPUs (Intel Xeon).", "Together these used 24 vCPU-hours."]}}